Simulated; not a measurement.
{"series": "Wet etching by water, with 3 further water molecules: M(OH)₂F–OM(OH)₃", "what_changes": "the element M", "about": "These values are gathered from the members' own records, and the series may have further members that aren't given here. A pair of members is compared in the methods that have both. The methods disagree on it if two put it in opposite orders, each by more than any stated margin, and it's otherwise too close to tell if one is within that margin. Signs are counted likewise. A percentage is null where the mean size is within the margin. Agreement between methods doesn't show that they're right.", "quantities": [{"quantity": "the free-energy barrier at 25 °C, in kJ/mol, as the largest rise from the separate reactants, their complex or an intermediate", "methods_and_checks": ["Each cluster is a free molecule, whose name gives the bond that breaks after a dash, or as atoms 1 and 2 of its SMILES, and one step's rate isn't a film's etch rate. The functionals' values are def2-TZVPD single points by PySCF 2.15.1, in SMD water unless another continuum is named, on B3LYP-D4's structures, which a learned potential proposed, and with B3LYP-D4's vibrations. Any CCSD(T) is Psi4 1.11's DLPNO, with MP2's correction to the basis limit and ωB97M-V's solvation. The separate reactants are the cluster alone, and the etchant with its waters, each at 1 mol/L but for water, which is pure. Every method's barrier is along the path whose top is the lowest found by ωB97M-V, though it may start from a minimum beside that path, and every method's highest free energy is on that same path, which needn't be the lowest by the other methods. These calculations missed their check against measurements. ωB97M-V's barriers are 13 kJ/mol (17%) off on average for molecules in water, and order 49 of 53 clearly different pairs rightly, but its differences are about as far off as the measured ones are large. Against films' etch rates it's 27 kJ/mol (30%) off for Si, Ge and their compounds, and 44 (54%) too low for metals' oxides. It orders only 24 of 35 clear pairs of films rightly, and wrongly makes nitride faster than silica in dilute HF, and Ge slower than Si in H₂O₂.", {"for": ["Sn(OH)₂F–OSn(OH)₃", "Ti(OH)₂F–OTi(OH)₃", "Zr(OH)₂F–OZr(OH)₃", "Hf(OH)₂F–OHf(OH)₃"], "about": "A metal starts with at most four neighbours here, fewer than it has in many solids, and so may react far more easily than its film. Its levels include its uptake of water, which is taken to be fast, so they aren't like for like with a nonmetal's. It can take up only the case's own few waters, which it shares with any second metal, so it may still have too few."}], "members": [{"member": "Si(OH)₂F–OSi(OH)₃", "note": "Associative.", "ωB97M-V": 50.8, "PBE0-D3(BJ)": 56.0, "r²SCAN-D4": 52.4, "LC-ωPBE-D3(BJ)": 53.0, "CCSD(T)": 61.8, "ωB97M-V in C-PCM": 53.0}, {"member": "Ge(OH)₂F–OGe(OH)₃", "note": "Associative.", "ωB97M-V": 19.4, "PBE0-D3(BJ)": 21.6, "r²SCAN-D4": 20.5, "LC-ωPBE-D3(BJ)": 23.0, "ωB97M-V in C-PCM": 18.3}, {"member": "Sn(OH)₂F–OSn(OH)₃", "note": "Hydrolysis.", "ωB97M-V": 44.4, "PBE0-D3(BJ)": 39.2, "r²SCAN-D4": 44.9, "LC-ωPBE-D3(BJ)": 43.7, "ωB97M-V in C-PCM": 38.8}, {"member": "Ti(OH)₂F–OTi(OH)₃", "note": "Hydrolysis.", "ωB97M-V": 42.0, "PBE0-D3(BJ)": 40.2, "r²SCAN-D4": 45.9, "LC-ωPBE-D3(BJ)": 34.4, "ωB97M-V in C-PCM": 59.9}, {"member": "Zr(OH)₂F–OZr(OH)₃", "note": "Hydrolysis.", "ωB97M-V": 56.9, "PBE0-D3(BJ)": 45.9, "r²SCAN-D4": 48.3, "LC-ωPBE-D3(BJ)": 54.6, "ωB97M-V in C-PCM": 71.3}, {"member": "Hf(OH)₂F–OHf(OH)₃", "note": "Hydrolysis.", "ωB97M-V": 59.4, "PBE0-D3(BJ)": 51.0, "r²SCAN-D4": 51.4, "LC-ωPBE-D3(BJ)": 58.2, "ωB97M-V in C-PCM": 69.3}], "agreement": {"margin": 4.0, "all methods": {"on_each_member's_sign": {"agree": 6, "disagree": 0}, "on_each_pair's_order": {"agree": 8, "disagree": 4, "too_close_to_tell": 3}}, "PBE0-D3(BJ) against ωB97M-V": {"on_each_member's_sign": {"agree": 6, "disagree": 0}, "on_each_pair's_order": {"agree": 11, "disagree": 2, "too_close_to_tell": 2}, "mean_difference": -3.17, "mean_absolute_difference_as_percent_of_the_mean_size": 12.4, "mean_absolute_difference_in_changes_between_members_as_percent_of_their_mean_size": 46.3}, "r²SCAN-D4 against ωB97M-V": {"on_each_member's_sign": {"agree": 6, "disagree": 0}, "on_each_pair's_order": {"agree": 9, "disagree": 1, "too_close_to_tell": 5}, "mean_difference": -1.58, "mean_absolute_difference_as_percent_of_the_mean_size": 8.7, "mean_absolute_difference_in_changes_between_members_as_percent_of_their_mean_size": 36.6}, "LC-ωPBE-D3(BJ) against ωB97M-V": {"on_each_member's_sign": {"agree": 6, "disagree": 0}, "on_each_pair's_order": {"agree": 12, "disagree": 0, "too_close_to_tell": 3}, "mean_difference": -1.0, "mean_absolute_difference_as_percent_of_the_mean_size": 6.4, "mean_absolute_difference_in_changes_between_members_as_percent_of_their_mean_size": 27.9}, "ωB97M-V in C-PCM against ωB97M-V": {"on_each_member's_sign": {"agree": 6, "disagree": 0}, "on_each_pair's_order": {"agree": 12, "disagree": 1, "too_close_to_tell": 2}, "mean_difference": 6.28, "mean_absolute_difference_as_percent_of_the_mean_size": 18.7, "mean_absolute_difference_in_changes_between_members_as_percent_of_their_mean_size": 68.4}}}, {"quantity": "the path's highest free energy above the separate reactants at 25 °C, in kJ/mol", "methods_and_checks": ["Each cluster is a free molecule, whose name gives the bond that breaks after a dash, or as atoms 1 and 2 of its SMILES, and one step's rate isn't a film's etch rate. The functionals' values are def2-TZVPD single points by PySCF 2.15.1, in SMD water unless another continuum is named, on B3LYP-D4's structures, which a learned potential proposed, and with B3LYP-D4's vibrations. Any CCSD(T) is Psi4 1.11's DLPNO, with MP2's correction to the basis limit and ωB97M-V's solvation. The separate reactants are the cluster alone, and the etchant with its waters, each at 1 mol/L but for water, which is pure. Every method's barrier is along the path whose top is the lowest found by ωB97M-V, though it may start from a minimum beside that path, and every method's highest free energy is on that same path, which needn't be the lowest by the other methods. These calculations missed their check against measurements. ωB97M-V's barriers are 13 kJ/mol (17%) off on average for molecules in water, and order 49 of 53 clearly different pairs rightly, but its differences are about as far off as the measured ones are large. Against films' etch rates it's 27 kJ/mol (30%) off for Si, Ge and their compounds, and 44 (54%) too low for metals' oxides. It orders only 24 of 35 clear pairs of films rightly, and wrongly makes nitride faster than silica in dilute HF, and Ge slower than Si in H₂O₂.", {"for": ["Sn(OH)₂F–OSn(OH)₃", "Ti(OH)₂F–OTi(OH)₃", "Zr(OH)₂F–OZr(OH)₃", "Hf(OH)₂F–OHf(OH)₃"], "about": "A metal starts with at most four neighbours here, fewer than it has in many solids, and so may react far more easily than its film. Its levels include its uptake of water, which is taken to be fast, so they aren't like for like with a nonmetal's. It can take up only the case's own few waters, which it shares with any second metal, so it may still have too few."}], "members": [{"member": "Si(OH)₂F–OSi(OH)₃", "ωB97M-V": 50.8, "PBE0-D3(BJ)": 50.1, "r²SCAN-D4": 45.1, "LC-ωPBE-D3(BJ)": 53.0, "CCSD(T)": 61.8, "ωB97M-V in C-PCM": 53.0}, {"member": "Ge(OH)₂F–OGe(OH)₃", "ωB97M-V": 19.4, "PBE0-D3(BJ)": 16.7, "r²SCAN-D4": 12.1, "LC-ωPBE-D3(BJ)": 23.0, "ωB97M-V in C-PCM": 18.3}, {"member": "Sn(OH)₂F–OSn(OH)₃", "ωB97M-V": -66.4, "PBE0-D3(BJ)": -50.0, "r²SCAN-D4": -75.8, "LC-ωPBE-D3(BJ)": -63.1, "ωB97M-V in C-PCM": -78.8}, {"member": "Ti(OH)₂F–OTi(OH)₃", "ωB97M-V": 24.1, "PBE0-D3(BJ)": 36.0, "r²SCAN-D4": 23.1, "LC-ωPBE-D3(BJ)": 26.1, "ωB97M-V in C-PCM": 28.9}, {"member": "Zr(OH)₂F–OZr(OH)₃", "ωB97M-V": -36.9, "PBE0-D3(BJ)": -16.5, "r²SCAN-D4": -36.2, "LC-ωPBE-D3(BJ)": -34.7, "ωB97M-V in C-PCM": -74.6}, {"member": "Hf(OH)₂F–OHf(OH)₃", "ωB97M-V": -65.5, "PBE0-D3(BJ)": -41.1, "r²SCAN-D4": -62.3, "LC-ωPBE-D3(BJ)": -62.4, "ωB97M-V in C-PCM": -109.0}], "agreement": {"margin": 4.0, "all methods": {"on_each_member's_sign": {"agree": 6, "disagree": 0}, "on_each_pair's_order": {"agree": 13, "disagree": 1, "too_close_to_tell": 1}}, "PBE0-D3(BJ) against ωB97M-V": {"on_each_member's_sign": {"agree": 6, "disagree": 0}, "on_each_pair's_order": {"agree": 14, "disagree": 0, "too_close_to_tell": 1}, "mean_difference": 11.6, "mean_absolute_difference_as_percent_of_the_mean_size": 29.1, "mean_absolute_difference_in_changes_between_members_as_percent_of_their_mean_size": 22.3}, "r²SCAN-D4 against ωB97M-V": {"on_each_member's_sign": {"agree": 6, "disagree": 0}, "on_each_pair's_order": {"agree": 14, "disagree": 0, "too_close_to_tell": 1}, "mean_difference": -3.25, "mean_absolute_difference_as_percent_of_the_mean_size": 10.4, "mean_absolute_difference_in_changes_between_members_as_percent_of_their_mean_size": 10.1}, "LC-ωPBE-D3(BJ) against ωB97M-V": {"on_each_member's_sign": {"agree": 6, "disagree": 0}, "on_each_pair's_order": {"agree": 13, "disagree": 0, "too_close_to_tell": 2}, "mean_difference": 2.73, "mean_absolute_difference_as_percent_of_the_mean_size": 6.2, "mean_absolute_difference_in_changes_between_members_as_percent_of_their_mean_size": 1.3}, "ωB97M-V in C-PCM against ωB97M-V": {"on_each_member's_sign": {"agree": 6, "disagree": 0}, "on_each_pair's_order": {"agree": 14, "disagree": 0, "too_close_to_tell": 1}, "mean_difference": -14.6, "mean_absolute_difference_as_percent_of_the_mean_size": 38.7, "mean_absolute_difference_in_changes_between_members_as_percent_of_their_mean_size": 40.9}}}, {"quantity": "the free energy of the whole reaction with the neutral reagent, between separate molecules with no explicit water at 25 °C, in kJ/mol", "methods_and_checks": ["Each cluster is a free molecule, whose name gives the bond that breaks after a dash, or as atoms 1 and 2 of its SMILES, and one step's rate isn't a film's etch rate. The functionals' values are def2-TZVPD single points by PySCF 2.15.1, in SMD water unless another continuum is named, on B3LYP-D4's structures, which a learned potential proposed, and with B3LYP-D4's vibrations. Any CCSD(T) is Psi4 1.11's DLPNO, with MP2's correction to the basis limit and ωB97M-V's solvation. The separate reactants are the cluster alone, and the etchant with its waters, each at 1 mol/L but for water, which is pure.", "Against eight measured equilibria, ωB97M-V's net reactions are 28 kJ/mol (109%) too favourable for the four in which HF replaces a borate's OH, and 6 (47%) off on average for the rest."], "members": [{"member": "Si(OH)₂F–OSi(OH)₃", "ωB97M-V": 1.9, "PBE0-D3(BJ)": 2.2, "r²SCAN-D4": 1.5, "LC-ωPBE-D3(BJ)": 3.6, "CCSD(T)": 3.9, "ωB97M-V in C-PCM": 2.9}, {"member": "Ge(OH)₂F–OGe(OH)₃", "ωB97M-V": -7.9, "PBE0-D3(BJ)": -8.0, "r²SCAN-D4": -8.4, "LC-ωPBE-D3(BJ)": -7.7, "CCSD(T)": -7.2, "ωB97M-V in C-PCM": -3.8}, {"member": "Sn(OH)₂F–OSn(OH)₃", "ωB97M-V": -7.9, "PBE0-D3(BJ)": -6.8, "r²SCAN-D4": -6.5, "LC-ωPBE-D3(BJ)": -7.5, "CCSD(T)": -3.4, "ωB97M-V in C-PCM": -5.7}, {"member": "Ti(OH)₂F–OTi(OH)₃", "ωB97M-V": 6.9, "PBE0-D3(BJ)": 10.3, "r²SCAN-D4": 9.9, "LC-ωPBE-D3(BJ)": 8.1, "CCSD(T)": 20.0, "ωB97M-V in C-PCM": 3.8}, {"member": "Zr(OH)₂F–OZr(OH)₃", "ωB97M-V": 5.2, "PBE0-D3(BJ)": 8.4, "r²SCAN-D4": 8.3, "LC-ωPBE-D3(BJ)": 5.6, "CCSD(T)": 15.4, "ωB97M-V in C-PCM": 0.3}, {"member": "Hf(OH)₂F–OHf(OH)₃", "ωB97M-V": 3.7, "PBE0-D3(BJ)": 5.6, "r²SCAN-D4": 5.7, "LC-ωPBE-D3(BJ)": 3.1, "CCSD(T)": 11.0, "ωB97M-V in C-PCM": -1.0}], "agreement": {"margin": 4.0, "all methods": {"on_each_member's_sign": {"agree": 0, "disagree": 0, "too_close_to_tell": 6}, "on_each_pair's_order": {"agree": 7, "disagree": 0, "too_close_to_tell": 8}}, "PBE0-D3(BJ) against ωB97M-V": {"on_each_member's_sign": {"agree": 4, "disagree": 0, "too_close_to_tell": 2}, "on_each_pair's_order": {"agree": 9, "disagree": 0, "too_close_to_tell": 6}, "mean_difference": 1.63, "mean_absolute_difference_as_percent_of_the_mean_size": 29.9, "mean_absolute_difference_in_changes_between_members_as_percent_of_their_mean_size": 23.5}, "r²SCAN-D4 against ωB97M-V": {"on_each_member's_sign": {"agree": 4, "disagree": 0, "too_close_to_tell": 2}, "on_each_pair's_order": {"agree": 9, "disagree": 0, "too_close_to_tell": 6}, "mean_difference": 1.43, "mean_absolute_difference_as_percent_of_the_mean_size": 31.0, "mean_absolute_difference_in_changes_between_members_as_percent_of_their_mean_size": 25.0}, "LC-ωPBE-D3(BJ) against ωB97M-V": {"on_each_member's_sign": {"agree": 4, "disagree": 0, "too_close_to_tell": 2}, "on_each_pair's_order": {"agree": 9, "disagree": 0, "too_close_to_tell": 6}, "mean_difference": 0.55, "mean_absolute_difference_as_percent_of_the_mean_size": 13.4, "mean_absolute_difference_in_changes_between_members_as_percent_of_their_mean_size": 12.6}, "CCSD(T) against ωB97M-V": {"on_each_member's_sign": {"agree": 3, "disagree": 0, "too_close_to_tell": 3}, "on_each_pair's_order": {"agree": 9, "disagree": 0, "too_close_to_tell": 6}, "mean_difference": 6.3, "mean_absolute_difference_as_percent_of_the_mean_size": 112.8, "mean_absolute_difference_in_changes_between_members_as_percent_of_their_mean_size": 77.7}, "ωB97M-V in C-PCM against ωB97M-V": {"on_each_member's_sign": {"agree": 1, "disagree": 0, "too_close_to_tell": 5}, "on_each_pair's_order": {"agree": 7, "disagree": 0, "too_close_to_tell": 8}, "mean_difference": -0.9, "mean_absolute_difference_as_percent_of_the_mean_size": 59.7, "mean_absolute_difference_in_changes_between_members_as_percent_of_their_mean_size": 60.6}}}]}